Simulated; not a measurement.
{"formula": "Ti8C2N3", "space_group": "C2/m", "property": "surface energy and work function", "of": {"face": "(1 1 0)", "termination": "2 Ti, with CN at 0.62 Å beneath it as cut"}, "method": {"name": "r²SCAN on a slab", "program": "dft", "known_error": "In our r²SCAN tests, work functions were 0.2 eV too low on average and up to 0.7 (37 faces of 16 crystals), and five elements' mean surface energies within 21% of measurement; compounds' are untested."}, "notes": ["The surface stress is rough: in our test on one face of a metal, it went from 0.8 to 1.9 N/m with the mesh and the thickness.", "The cut breaks 46.8 Ti–Ti (2.84 to 3.16 Å), 6.7 Ti–C (2.12 Å) and 6.7 Ti–N (2.07 Å) bonds per nm², for the two new faces together.", "The slab is bare and stoichiometric. A learned potential (PET-OMat) chose its cut and starting positions, from which r²SCAN relaxed it. A reconstruction may have been missed, and no other thickness was tried."], "values": {"surface_energy_J_per_m2": 2.57, "work_function_eV": 3.33, "tensile_surface_stress_averaged_over_directions_N_per_m": 1.0, "outer_atoms_move_out_from_slab_middle_A": {"Ti": -0.17}}, "structure": {"cell": {"a": 10.48, "b": 6.043, "c": 5.175, "beta": 109.97}, "sites": [["Ti", "4i", 0.1184, 0, 0.7433], ["Ti", "4i", 0.3772, 0, 0.2716], ["Ti", "8j", 0.1244, 0.2408, 0.2608], ["C", "4i", 0.252, 0, 0.5119], ["N", "2a", 0, 0, 0], ["N", "4h", 0, 0.2501, 0.5]], "relaxed_in": "r²SCAN", "starting_structure": "a calculated one from the Alexandria database", "slab": {"atoms": 26, "thickness_A": 10.3, "surface_cell": {"a": 5.17, "b": 6.05, "gamma": 107.2}}}, "ground_state": {"method": "r²SCAN", "program": "dft", "energy_above_hull_meV_per_atom": 30, "magnetic_order": "none"}, "run_times": {"this_property": ["The learned potential PET-OMat, first guess at the structure, which DFT may not use (13 atoms): 12 s on 4 vCPUs (Intel Xeon).", "The learned potential PET-OMat, screening and relaxations of candidate slabs, 3 runs (at most 112 atoms): from 42 s (1 face) to 5.5 min (15 faces) on 16 vCPUs (AMD EPYC), summing to 7.1 min.", "r²SCAN relaxation in a fixed cell, 2 runs (24 k-points, cell with vacuum): 1.8 min (65 atoms, 6 steps) and 2.2 min (78 atoms, 5 steps) on 16 vCPUs (AMD EPYC).", "r²SCAN single point, 3 runs: from 43 s (13 atoms, 1,395 k-points) to 3.1 min (78 atoms, 54 k-points, cell with vacuum) on 16 vCPUs (AMD EPYC), summing to 5.2 min.", "r²SCAN single point (26 atoms, 756 k-points): 6 s on one H100 GPU.", "r²SCAN relaxation in a fixed cell, 2 runs (cell with vacuum, 5 steps): 39 s (26 atoms, 42 k-points) and 71 s (39 atoms, 36 k-points) on 16 vCPUs (Intel Xeon).", "r²SCAN single point, 2 runs (cell with vacuum): 51 s (26 atoms, 99 k-points) and 1.7 min (39 atoms, 81 k-points) on 16 vCPUs (Intel Xeon).", "r²SCAN single point, 2 runs (13 atoms): 62 s (1,134 k-points) and 4.3 min (1,287 k-points) on 4 vCPUs (Intel Xeon).", "Together these used 5.9 vCPU-hours and 6 s of an H100.", "These runs were for 4 cuts of its faces together."]}}